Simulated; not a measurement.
{"formula": "Cr2MoO8", "space_group": "Cmm2", "property": "relaxed structure and formation energy", "method": {"name": "r²SCAN+U+rVV10 (U = 1 eV on Cr and 2.7 eV on Mo)", "program": "dft", "known_error": "On oxides and halides with a U in our tests, it missed measured formation enthalpies by 0.03 eV per atom and volumes by 2% on average. Its competing phases and elements may have used any of our builds. Put on one zero, their energies agreed within 0.13 meV per atom in nine of ten, but about one magnetic run in fifty ended in another state."}, "notes": ["A learned potential took the relaxation's first steps, and DFT finished it. No distortion of lower symmetry was looked for, except any that an order of spins or orbitals brings, so the crystal may be unstable against one.", "The hull is built from a list of measured and predicted phases of these elements, in the same method. Most of those were relaxed by a learned potential and then loosely by DFT, which in a few left the potential's cell as it was.", "The energies of the metals with a U, and of O₂, F₂ and Cl₂, each have a shift that is fitted to measured formation enthalpies.", "A label such as O1 counts that element's sites, in the structure's order.", "The formation energy is relative to Cr's fitted energy, Mo's fitted energy and O₂'s fitted energy.", "Its gap is called direct or indirect in the zone of the magnetic cell, which is twice as large as the crystal's primitive cell and folds its bands.", "In our tests on oxides, the gap in r²SCAN with a U missed measured ones by 0.5 eV on average, and was about as often too wide as too narrow.", "r²SCAN+U+rVV10 can choose the wrong magnetic order, or give one to a crystal that really has none."], "caution": "Some of these results are doubtful; see the notes after them.", "values": {"formation_energy_eV_per_atom": -1.701, "energy_above_hull_meV_per_atom": 122, "band_gap_eV": 1.21, "gap_is_direct": false, "least_direct_gap_eV": 1.23, "density_g_per_cm3": 3.79, "volume_Å3_per_atom": 13.06, "magnetic_order": "antiferromagnetic", "kind_of_order_is_decided_in_this_method": true, "net_moment_μB_per_formula_unit": 0.0, "dimensions_of_bonding": 2, "is_polar": true, "nearest_neighbours_Å": {"Cr–O": 1.55, "Mo–O": 1.69}, "neighbours": {"Cr": "5 O (1 at 1.55 and 4 at 1.75 to 1.92 Å) [CrO₅ square pyramid]", "Mo": "5 O (1 at 1.69, 2 at 1.88 and 2 at 1.90 Å) [MoO₅ square pyramid; 1 more O at 2.56 Å]", "O1": "1 Mo at 1.69 Å", "O2": "2 Mo at 1.88 Å (152° apart)", "O3": "1 Cr at 1.75 Å and 1 Mo at 1.90 Å (Cr–O–Mo 151°)", "O4": "1 Cr at 1.55 Å", "O5": "3 Cr (2 at 1.90 and 1 at 1.92 Å)"}, "shortest_distances_of_other_pairs_Å": {"Cr–Cr": 2.88, "Cr–Mo": 3.54, "Mo–Mo": 3.64}, "lowest_mixture_of_other_formulas": [{"formula": "CrO2", "space_group": "P4_2/mnm", "share_of_atoms": 0.545, "formation_energy_eV_per_atom": -2.087, "structure_is_from": "the Materials Project"}, {"formula": "MoO3", "space_group": "P2_1/c", "share_of_atoms": 0.364, "formation_energy_eV_per_atom": -1.882, "structure_is_from": "the Materials Project"}, {"formula": "O2", "share_of_atoms": 0.091}], "energy_above_that_mixture_meV_per_atom": 122}, "structure": {"cell": {"a": 3.636, "b": 18.58, "c": 4.253}, "sites": [["Cr", "4e", 0, 0.1899, 0], ["Mo", "2a", 0, 0, 0.0661], ["O", "2a", 0, 0, 0.6685], ["O", "2b", 0, 0.5, 0.1741], ["O", "4e", 0, 0.101, 0.137], ["O", "4e", 0, 0.1872, 0.6364], ["O", "4e", 0, 0.2908, 0.0957]], "relaxed_in": "r²SCAN+U+rVV10 (U = 1 eV on Cr and 2.7 eV on Mo)", "before_relaxation": {"source": "a calculated one from the Alexandria database", "space_group": "Cmm2", "cell": {"a": 3.694, "b": 18.675, "c": 4.786}, "sites": [["Cr", "4e", 0, 0.1891, 0], ["Mo", "2a", 0, 0, 0.0907], ["O", "2a", 0, 0, 0.7337], ["O", "2b", 0, 0.5, 0.1993], ["O", "4e", 0, 0.1021, 0.1569], ["O", "4e", 0, 0.1804, 0.6715], ["O", "4e", 0, 0.2905, 0.0829]]}}, "notes_on_the_results": {"notes": ["Through its 5 O, Cr shares edges with 2 Cr, and corners with 2 Cr (Cr–O–Cr 147°) and 1 Mo. Through its 5 O, Mo shares corners with 2 Cr and 2 Mo (Mo–O–Mo 152°).", "The strongest bonds, judged by their lengths, form layers, and the shortest contact between those is Mo–O at 2.56 Å.", "Another structure of this formula, one from Alexandria in space group Cm, lies 25 meV per atom below the crystal. That structure has a formation energy of −1.726 eV per atom and 13.2 Å³ per atom, and is listed with 11 atoms in its primitive cell. On its own mesh of k-points, that structure's gap is 1.4 eV in r²SCAN+U+rVV10 (a full calculation may find another magnetic order, and a gap that differs by about 1 eV).", "The MoO₃ in the mixture lies 24 meV per atom below a measured form, which is in space group Pnma (COD 9014987).", "Occupations of the d shells' natural orbitals, out of 1 for each spin, with U = 1 eV on Cr and 2.7 eV on Mo: Cr, majority 0.94, 0.46, 0.44 × 2, 0.38 and minority 0.39, 0.35, 0.34, 0.32, 0.20; Mo, 0.41, 0.39 × 2, 0.38, 0.37 in both spins.", "The electrons with a U may settle in several states, and this is the lowest that a search found in this cell."]}, "run_times": {"relaxation_and_ground_state": ["The learned potential PET-OMat, first guess at the structure, which DFT may not use (11 atoms): 9 s on 4 vCPUs (AMD EPYC).", "r²SCAN+U+rVV10 single point, 9 runs: from 10 s (11 atoms, 60 k-points, spin-polarised) to 22 s (22 atoms, 25 k-points, spin-polarised, light settings) on 4 vCPUs, summing to 2.4 min.", "r²SCAN+U+rVV10 single point, 18 runs (spin-polarised): from 8 s (22 atoms, 80 k-points, light settings) to 46 s (22 atoms, 120 k-points) on 16 vCPUs, summing to 4.3 min.", "r²SCAN+U+rVV10 search for the lowest filling of the orbitals, 2 runs (spin-polarised, light settings): 20 s (22 atoms, 12 k-points) and 42 s (11 atoms, 36 k-points) on 4 vCPUs (AMD EPYC).", "r²SCAN+U+rVV10 relaxation, 5 runs (spin-polarised): from 8 s (11 atoms, 189 k-points, 2 steps) to 23 s (22 atoms, 40 k-points, 10 steps) on 16 vCPUs, summing to 92 s.", "r²SCAN+U+rVV10 single point with band energies, 3 runs (22 atoms, 120 k-points, spin-polarised): from 19 s (bands at 34 k-points) to 66 s (bands at 61 k-points) on 16 vCPUs, summing to 1.9 min.", "Together these used 2.3 vCPU-hours."]}}